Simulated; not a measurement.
{"formula": "TlCeZnTe3", "space_group": "Cmcm", "property": "refractive index and optical absorption", "method": {"name": "r²SCAN+rVV10 by independent particles, moved to HSE06's gap, without excitons, local fields, phonons or spin–orbit coupling", "program": "dft", "known_error": "We have no test on magnets, and in our tests on 54 other crystals with direct gaps over 1.2 eV, it missed the refractive index measured below the gap by 3% on average."}, "notes": ["Spin–orbit coupling, which is left out, splits a partly filled f shell, and may change the gap and this spectrum markedly.", "The onsets share the error of HSE06's gap. We have no test on such magnets, and in our tests on 44 magnetic insulators of 3d metals HSE06 missed the measured gap by 0.7 eV on average.", "The remaining notes are on the crystal's structure and ground state.", "r²SCAN leaves the 4f electron of trivalent Ce at the Fermi level, which can make an insulator a metal. A partly filled 4f shell has several states in r²SCAN, and a calculation can end in one that is up to 0.1 eV per atom above the lowest.", "r²SCAN+rVV10 can choose the wrong magnetic order, or give one to a crystal that really has none."], "caution": "Some of these results are doubtful; see the notes after them.", "structure": {"cell": {"a": 4.439, "b": 15.084, "c": 11.913}, "sites": [["Tl", "4c", 0, 0.2462, 0.25], ["Ce", "4a", 0, 0, 0], ["Zn", "4c", 0, 0.5364, 0.25], ["Te", "4c", 0, 0.9276, 0.25], ["Te", "8f", 0, 0.3601, 0.5703]], "relaxed_in": "r²SCAN+rVV10", "starting_structure": "a calculated one from the Open Quantum Materials Database"}, "values": {"refractive_index_at_long_wavelengths": 2.72, "electronic_permittivity": 7.4, "refractive_index_at_589_nm": 2.95, "refractive_index_at_589_nm_by_polarisation": {"along a": 3.03, "along b": 2.89, "along c": 2.91}, "birefringence_at_long_wavelengths": 0.103, "birefringence_at_589_nm": 0.138, "abbe_number": null, "onset_of_direct_absorption_at_1_per_μm_eV": 2.85, "onset_above_band_gap_eV": 0.61, "onset_of_direct_absorption_at_10_per_μm_eV": 3.41, "direct_absorption_at_589_nm_per_μm": 0, "efficiency_of_an_ideal_solar_cell_0.5_μm_thick_by_direct_absorption_percent": 7.6}, "ground_state": {"method": "r²SCAN+rVV10", "program": "dft", "energy_above_hull_meV_per_atom": 25, "magnetic_order": "antiferromagnetic"}, "notes_on_the_results": {"notes": ["Every transition is moved up by 1.22 eV, which makes the least direct gap 2.24 eV, as in HSE06. That is also its band gap.", "The transition across r²SCAN+rVV10's least direct gap is forbidden or nearly so: its Kane energy 2|p|²/m is under 0.01 eV. The first transition at that point whose mean Kane energy is 1 eV or more lies 1.84 eV higher.", "Direct absorption that is under 1 per μm, but can still matter in a thick piece, begins at the least direct gap of 2.24 eV.", "Some polarisation reaches 1 per μm at 2.80 eV, and at 2.90 eV all of them do, a spread of 0.10 eV. By axis, it is first reached at 2.90 eV along a, 2.84 eV along b and 2.80 eV along c.", "Up to 9 eV, the mean ε₂, smoothed by 0.1 eV, has a peak of 18 at 5.1 eV.", "The mean index rises by 0.2023 from 656 to 486 nm, for an Abbe number of 9.6, which doesn't count, since the crystal absorbs at or near those wavelengths.", "Sunlight (AM1.5G) offers 10.0 mA/cm² above the band gap of 2.24 eV, of which a film 500 nm thick on a mirror, with no reflection at its front, absorbs 4.3. With only the radiative loss of a perfect absorber with that gap, a film's efficiency would be 7.6%. That is as uncertain as the absorption near the edge.", "The shift exceeds the gap that it corrects, so the strength of the absorption near the edge is uncertain. Where that absorption is strong, the index is uncertain too, even at long wavelengths. In a magnet one shift for all transitions is crude, and those within an ion's own shell, which colour many such crystals, are missing. With Tl, spin–orbit coupling could lower the edge by anything from almost nothing to about 1.2 eV, and no value from this spectrum is corrected for that. If p, d or f levels of Tl and Te form a band edge, spin–orbit coupling mixes them, which can brighten a weak or forbidden transition, though not one that parity forbids, and can shrink the spread between polarisations. r²SCAN+rVV10 misplaces the f levels of Ce, so the transitions from or to them are unreliable.", "The remaining notes are on the crystal's structure and ground state.", "Beside the open 4f shell of trivalent Ce, the gap in r²SCAN+rVV10 usually opens at the 4f levels, and one of this size was typically a third of HSE06's in our tests."]}, "run_times": {"this_property": ["HSE06 single point with band energies (24 atoms, 12 k-points, bands at 6 k-points, spin-polarised): 23 min on 32 vCPUs (Intel Xeon).", "r²SCAN+rVV10 single point with independent-particle optics, with its SCF unconverged, 2 runs (24 atoms, 72 k-points, spin-polarised): 17 min (1 k-point for the optics, 88 empty bands) and 20 min (185 empty bands) on 16 vCPUs (Intel Xeon).", "r²SCAN+rVV10 single point with independent-particle optics, 2 runs (24 atoms, 72 k-points, spin-polarised): 3.9 min (1 k-point for the optics, 88 empty bands) and 52 min (185 empty bands, k·p interpolation between the k-points) on 16 vCPUs (AMD EPYC).", "Together these used 37 vCPU-hours."]}}